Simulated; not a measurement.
{"formula": "MoRu4Al3", "space_group": "P4/mmm", "property": "plasma frequency and Fermi velocity", "method": {"name": "r²SCAN", "program": "The DFT code and BoltzTraP2 26.3.1", "known_error": "In our tests on 28 metals, its plasma frequencies missed the measured ones by 13% in the median and were mostly too high, most of all in the magnets Fe and FeSn, at 1.7 and 2.6 times the measured."}, "notes": ["BoltzTraP2 interpolated the bands from 180 irreducible k-points. The sums over the Fermi surface are at 300 K, without spin–orbit coupling. The plasma frequency is Drude's, unscreened. All electrons are taken to have one mean free path λ, which isn't calculated. Correlations that make electrons heavier are left out."], "structure": {"cell": {"a": 4.255, "c": 6.025}, "sites": [["Mo", "1a", 0, 0, 0], ["Ru", "4i", 0, 0.5, 0.2513], ["Al", "1b", 0, 0, 0.5], ["Al", "1c", 0.5, 0.5, 0], ["Al", "1d", 0.5, 0.5, 0.5]], "relaxed_in": "r²SCAN", "starting_structure": "a calculated one from the Alexandria database"}, "values": {"plasma_frequency_eV": 4.11, "rms_fermi_velocity_1e5_m_per_s": 5.25, "resistivity_times_mean_free_path_1e-16_ohm_m2": 17.0, "lowest_plasma_frequency_eV": 3.47, "highest_plasma_frequency_eV": 4.39, "resistivity_times_mean_free_path_along_best_axis_1e-16_ohm_m2": 15.4, "resistivity_times_mean_free_path_along_worst_axis_1e-16_ohm_m2": 21.2}, "ground_state": {"method": "r²SCAN", "program": "dft", "energy_above_hull_meV_per_atom": 0, "magnetic_order": "none"}, "notes_on_the_results": {"notes": ["The plasma frequency is 4.39 eV in the ab plane and 3.47 along c, with a root mean square of 4.11. On their own k-mesh, these sums have 0.32 states per eV and atom at the Fermi level.", "The resistivity times λ is 15.4 × 10⁻¹⁶ Ω m² in the ab plane and 21.2 along c, with a harmonic mean of 17.0."]}, "run_times": {"this_property": ["r²SCAN single point with band energies, 2 runs (8 atoms, 392 k-points): 11 s (bands at 75 k-points) and 12 s (bands at 180 k-points) on 4 vCPUs (AMD EPYC).", "r²SCAN single point with band energies (8 atoms, 392 k-points, bands at 320 k-points): 11 s on 16 vCPUs (AMD EPYC).", "BoltzTraP2, band interpolation and Boltzmann transport, 2 runs (8 atoms, 7 bands): 7 s (75 irreducible k-points) and 7 s (180 irreducible k-points) on 4 vCPUs (AMD EPYC).", "Together these used 5.4 vCPU-minutes."]}}